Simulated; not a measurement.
{"formula": "Ba3RhBi", "space_group": "Pm-3m", "property": "orbital make-up of the electronic states", "method": {"name": "r²SCAN+rVV10, with Löwdin's projections of the states", "program": "our DFT code", "known_error": "In our tests on 61 crystals, our DFT code and VASP agreed within 0.05 eV on a centre and 1 point on a share nine times in ten, but another choice of orbitals often changes a share by 10 to 60% of itself, and typically moves a centre by 0.1 eV, or by 0.3 for an early metal's d and 0.7 for a metal's p."}, "notes": ["Our DFT code projects the states on free atoms' orbitals, made orthogonal by Löwdin's method, and our own script averages over energy, so counts and shares are approximate.", "A shell's centre is the mean energy of the middle 80% of its filled states, over all its element's atoms, and its marks are the means around their 10% and 90% points. Its count includes its share of the bonds, so a formally empty shell has one too.", "Energies are from the Fermi level, and states are counted down to −12 eV, or −17 for Ba 5p, Bi 6s and Bi 6p. A shell may have gaps between its marks, so its centre is a mean and needn't be a level. Weight in a distant band can pull a mark far out, and the centre too.", "Densities of states are of both spins, and are converged to about 5%, except beside narrow peaks and in dips. Those at the Fermi level are averaged over about 0.1 eV, so beside a steep edge they take in its tail.", "The rest of the states lies in shells that aren't named, such as most elements' outer s, or in no orbital, as between the atoms. Most metals' empty p shells aren't projected on, so their neighbours' counts and shares take in part of that weight.", "The empty d shell of Ba is projected on for the shares, and not for the counts.", "The d shell of Ba is wide enough to take in part of the neighbours' states, so its weight at the Fermi level can be too high.", "These states are calculated without spin–orbit coupling, which would split Ba 5p and Bi 6p."], "values": {"filled_shells": {"Ba 5p": {"electrons_per_atom": 5.9, "centre_eV": -14.01, "lower_mark_eV": -14.4, "upper_mark_eV": -13.7}, "Rh 4d": {"electrons_per_atom": 9.1, "centre_eV": -2.35, "lower_mark_eV": -2.7, "upper_mark_eV": -1.6}, "Bi 6s": {"electrons_per_atom": 1.9, "centre_eV": -9.95, "lower_mark_eV": -10.0, "upper_mark_eV": -9.9}, "Bi 6p": {"electrons_per_atom": 4.7, "centre_eV": -1.41, "lower_mark_eV": -2.1, "upper_mark_eV": -1.0}}, "states_at_the_fermi_level_per_eV_per_atom": 0.2, "mean_states_per_eV_per_atom_in_ranges_from_the_fermi_level": {"−1.5 to 0 eV": 0.74, "−0.3 to 0 eV": 0.31, "0 to 0.3 eV": 0.16, "0 to 1.5 eV": 0.57}, "shares_at_the_fermi_level_percent": {"Ba 5d": 53, "Rh 4d": 11, "Bi 6p": 5, "the rest": 31}, "states_at_the_fermi_level_per_eV_per_atom_of_its_element": {"Ba 5d": 0.18, "Rh 4d": 0.12, "Bi 6s": 0.001, "Bi 6p": 0.05}}, "structure": {"cell": {"a": 5.772}, "sites": [["Ba", "3c", 0, 0.5, 0.5], ["Rh", "1b", 0.5, 0.5, 0.5], ["Bi", "1a", 0, 0, 0]], "relaxed_in": "r²SCAN+rVV10", "starting_structure": "a calculated one from the Alexandria database"}, "ground_state": {"method": "r²SCAN+rVV10", "program": "our DFT code", "energy_above_hull_meV_per_atom": 63, "magnetic_order": "none"}, "notes_on_the_results": {"notes": ["Within 1.5 eV of the Fermi level the density of states, per eV and atom and averaged over about 0.1 eV, is highest (1.63) at −1.20 eV. It stays above half of that from −2.88 to −0.98 eV, which reaches beyond those 1.5 eV. Within 1.5 eV of the Fermi level it is lowest (0.15) at +0.20 eV."]}, "run_times": {"this_property": ["Our DFT code, r²SCAN+rVV10 single point with density of states, 2 runs (5 atoms, 6×6×6 k-mesh, 12×12×12 k-mesh for the density of states): 32 to 58 s each on 4 vCPUs (Intel Xeon).", "Of these, the runs added for the analysis of the shells (methods run: r²SCAN+rVV10) used 2.1 vCPU-minutes.", "Of these, the runs added for the analysis of the Fermi level (methods run: r²SCAN+rVV10) used 3.9 vCPU-minutes.", "A calculation may also rest on runs that weren't added for it."]}}